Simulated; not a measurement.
{"film": "amorphous In–Ga–Zn oxide (In:Ga:Zn = 1:1:2)", "defect": "one added H", "method": "Plane-wave PAW DFT in VASP 6.6.1, with the potentials In_d, Ga_d_GW, Zn, O and H, at 450 eV, in a periodic amorphous cell of about 72 metal atoms, made self-consistent at the one k-point (¼, ¼, ¼). Each run begins with a rough one in PBEsol, which in a charged cell gives a BRMIX warning, as it starts from neutral atoms. Every run is a single point at a structure that r²SCAN relaxed in our DFT code, in a cell that a learned potential had quenched. A defect's structure is a minimum from a search about one site. It needn't be the lowest there, nor its charge the stable one. The cell has one defect for about 100 O, and a uniform background cancels any charge. Its O are matched to the perfect film's by the least movement, which also names any vacant site, and a distance from the defect is from the nearest of that site and its H. r²SCAN and LAK are meta-GGAs, and HSE06 is a screened hybrid. A shift is a core electron's binding energy, as XPS sees it, less its element's mean in the perfect cell. An initial-state shift has no hole, and is that of the depth of r²SCAN's 1s level, for the metals too. A shift with the hole comes from the cost in total energy of taking an electron from one atom's O 1s, In 3d, Ga 2p or Zn 2p shell and out of the cell, while the valence electrons relax, without spin, and the atoms and the other core electrons are held. That cost less the 1s level's depth is set against its mean over eight O, or two atoms of that metal, drawn at random from the perfect cell, and the difference is added to the initial-state shift. A defect's cell is aligned with the perfect one on the levels of the half of the atoms that lie furthest from the defect. The atoms described are any hydroxyl's O, the nearest metal to any H on metal and, where electrons are trapped, the nearby metal or pair of metals whose spheres gain most s electrons in r²SCAN. Beside an H, those must also match the metals that hold the electrons in our DFT code. If that leaves no O or no metal, the most changed one is added, which is that within 4 Å whose 1s level the defect moves most, up or down. In, Ga and Zn count as bonded to O within 2.65, 2.35 and 2.5 Å, and to H within 2.45, 2.2 and 2.25, and H to O within 1.3.", "film's_making": "The film is modelled by 8 cubic, periodic and stoichiometric cells of 162 atoms, with no surface and no hydrogen of their own. A learned potential cooled each from a melt, at 30 K/ps from 1,900 to 700 K, at no pressure. Most compositions were cooled more slowly, but those like this one then tend to crystallise. r²SCAN relaxed the cells to zero pressure, though a cube keeps a shear stress of about 1 GPa, and aged them: it put a vacancy (neutral, and +2) or a proton at each O, or a hydride beside each metal atom, relaxed, undid that and relaxed again, and kept any form that was over 0.04 eV lower with no O–O or metal–metal bond. A wider search can still find lower ones. A sputtered or ALD film isn't made so, and its structure may differ.", "known_errors": "An initial-state shift can have the wrong sign beside a defect: in our first 450 or so defects, r²SCAN's hole added 0.4 to 1.0 eV at a hydroxyl, and took 0.3 to 1.0 eV from a metal with trapped electrons, 0.2 ± 0.1 from a hydride's metal and 0.1 ± 0.2 from an O beside a vacancy. Beside a charged defect that was alone, with no free carriers, the shifts would be roughly 0.2 eV higher for each positive charge and lower for each negative one, which can be 100% of them, and that isn't added. The few drawn atoms leave the zero of the shifts with a hole unsure by about 0.04 eV, or 8% of a shift of 0.5 eV. In five defects' cells, a cutoff of 600 eV or four k-points moved r²SCAN's shifts by at most 0.01 eV, or 2% of their mean size. Between gases, such shifts were within about 5% of those of PySCF with all electrons, though each metal had only two or three gases. No larger cell was tried, and no second code has repeated a film.", "lab_check": "Against hydroxyls' measured O 1s shifts in eight crystalline hydroxides and oxyhydroxides, r²SCAN's were 14% (0.16 eV) off on average, mostly too small, which passes our bar of 25%. LAK's and HSE06's were 12% off. In amorphous InGaZnO₄, ZnGa₂O₄ and ZnAl₂O₄, seven separations of O 1s from a metal's line, less the same in that metal's own oxide, were 92% (0.23 eV) off in r²SCAN, which misses that bar, though the sources themselves scatter by 0.1 to 0.3 eV. The shifts of metal–metal bonds in GaSe and InSe had the right sign and were 33% too small, but are too few for a test. No shift at a vacancy or a hydride was checked.", "series": "XPS shifts: added H atoms in amorphous In–Ga–Zn oxide (In:Ga:Zn = 1:1:2)", "cell": {"name": "cell 6, site 122", "atoms_with_no_defect": "In18 Ga18 Zn36 O90", "side_Å": 12.8, "film's_density_g/cm³": 5.67}, "charge": "−1", "hydrogen_is": "H on metal", "atoms_within_4_Å_of_the_defect_or_described_below,_by_their_numbers_in_this_cell,_xyz_in_Å": "H 162: 0.00 0.00 0.00; Zn 37: -1.25 -0.11 1.06; Zn 46: 1.43 0.62 1.01; O 75: -0.02 1.09 2.28; Zn 39: 1.45 -1.90 -1.00; O 110: 2.52 -0.43 -0.52; O 151: -0.24 -1.80 -1.92; O 147: -0.13 1.31 -2.44; Ga 26: -1.04 -0.30 -2.60; O 96: -2.19 -1.82 0.52; O 74: 1.94 -0.69 2.38; Zn 70: -1.05 -2.98 -0.55; O 112: 2.68 2.08 0.21; O 84: 0.79 -3.34 0.23; O 122: -2.73 0.86 1.91; Ga 25: 2.95 1.17 -1.47; Zn 64: 1.23 -2.63 1.99; O 157: -2.79 0.07 -2.20; In 12: -3.77 -0.87 -0.51; In 3: 0.45 -0.17 3.88; Ga 19: -0.88 2.99 -2.49", "about_this_form": ["This form came from a search for H on metal, which usually isn't the lowest at this charge: in r²SCAN a hydroxyl beside a metal–metal bond is often lower."], "atoms": [{"line": "O 1s of atom 75", "is": "the most changed O within 4 Å", "neighbours_(and_how_many_O_each_metal_has)": "Zn at 1.99 Å (4 O), In at 2.09 Å (6 O), In at 2.10 Å (6 O), Zn at 2.11 Å (3 O)", "from_the_defect_Å": 2.53, "in_the_perfect_film": "Zn at 1.95 Å (4 O), Zn at 2.02 Å (4 O), In at 2.18 Å (6 O), In at 2.21 Å (6 O)", "moved_from_there_Å": 0.46, "initial-state_shift_in_r²SCAN_eV": -0.14, "of_which_the_change_from_the_perfect_film_eV": -0.63, "shift_with_the_hole_eV": {"r²SCAN": -0.23, "LAK": -0.25, "HSE06": -0.23}}, {"line": "Zn 2p of atom 37", "is": "the nearest metal to an H on metal", "neighbours": "O at 1.97, 2.03 and 2.11 Å; H at 1.64 Å; nearest metal Zn at 2.77 Å", "from_the_defect_Å": 1.64, "in_the_perfect_film": "O at 1.92, 2.02, 2.04 and 2.15 Å; nearest metal In at 2.95 Å", "moved_from_there_Å": 0.98, "initial-state_shift_in_r²SCAN_eV": 1.01, "of_which_the_change_from_the_perfect_film_eV": 0.37, "shift_with_the_hole_eV": {"r²SCAN": 0.71, "LAK": 0.73, "HSE06": 0.73}}], "other_atoms_within_4_Å": {"columns": "the atom (and its neighbours), its distance from the defect in Å, its initial-state shift in r²SCAN, and the change in that from the perfect film, in eV", "rows": ["Zn 46 (4 O and 1 H, was 4 O) 1.85 0.54 -0.34", "Zn 39 (4 O) 2.59 0.07 -0.02", "O 110 (Ga2Zn2) 2.61 0.98 -0.26", "O 151 (InGaZn2) 2.64 -0.16 -0.03", "O 147 (Ga2Zn) 2.77 -0.30 -0.06", "Ga 26 (4 O) 2.82 -0.24 0.04", "O 96 (InZn3) 2.89 0.33 -0.01", "O 74 (In2Zn2) 3.15 -0.01 -0.09", "Zn 70 (4 O) 3.21 -0.06 0.06", "O 112 (Ga2Zn2) 3.40 1.24 -0.13", "O 84 (Zn4) 3.44 0.23 -0.03", "O 122 (In2Zn2) 3.44 0.35 0.24", "Ga 25 (4 O) 3.50 0.74 -0.06", "Zn 64 (4 O) 3.52 0.25 -0.14", "O 157 (In2Ga) 3.55 0.23 0.01", "In 12 (5 O) 3.91 -0.04 -0.03", "In 3 (6 O) 3.91 0.11 -0.18", "Ga 19 (4 O) 3.99 -0.31 0.04"]}, "initial-state_shifts_in_r²SCAN_of_the_cell's_90_O": {"mean_change_from_the_perfect_film_of_the_10_within_4_Å_eV": -0.1, "greatest_eV": {"here": 1.24, "at_the_same_sites_in_the_perfect_film": 1.36}, "number_over_+0.8_eV": {"here": 3, "at_the_same_sites_in_the_perfect_film": 3}}, "rough_addition_to_the_shifts_beside_the_defect_if_it_were_alone,_with_no_background_or_free_carriers,_as_a_point_charge_in_the_film's_calculated_static_permittivity_eV": -0.23, "mean_seconds_for_one_hole_on_16_vCPUs,_with_the_last_two_starting_from_r²SCAN's_orbitals": {"the start in PBEsol": 302, "r²SCAN": 426, "LAK": 410, "HSE06": 2518}, "run_times": ["r²SCAN ground state, with core levels and field gradients, in VASP, 2 runs (162 to 163 atoms): 515 to 575 s each on 16 vCPUs (AMD EPYC).", "single points with a core hole in r²SCAN, then LAK, then HSE06, in VASP, 2 runs (163 atoms): 3,251 to 4,061 s each on 16 vCPUs (AMD EPYC, Intel Xeon).", "LAK ground state, with core levels and field gradients, in VASP (163 atoms): 623 s on 16 vCPUs (Intel Xeon).", "HSE06 ground state, with core levels and field gradients, in VASP (163 atoms): 2,874 s on 16 vCPUs (Intel Xeon)."]}